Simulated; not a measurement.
{"formula": "CaTiO3", "space_group": "I4/mcm", "property": "relaxed structure and formation energy", "method": {"name": "r²SCAN", "program": "dft", "known_error": "On oxides and halides in our tests, it missed measured formation enthalpies by 0.07 eV per atom and volumes by 1% on average. Its competing phases and elements may have used one too. Put on one zero, their energies agreed within 0.13 meV per atom in nine of ten, but about one magnetic run in fifty ended in another state."}, "notes": ["A learned potential took the relaxation's first steps, and DFT finished it. No distortion of lower symmetry was looked for, except any that an order of spins or orbitals brings, so the crystal may be unstable against one.", "The hull is built from a list of measured and predicted phases of these elements, in the same method. Most of those were relaxed by a learned potential and then loosely by DFT, which in a few left the potential's cell as it was.", "In our tests the cohesive energies of 22 transition metals missed by 0.4 eV per atom on average, and a compound carries its elements' errors in proportion.", "A label such as O1 counts that element's sites, in the structure's order.", "The formation energy is relative to fcc Ca, ω-Ti (lower in r²SCAN than its usual form) and O₂ molecules.", "The gap in r²SCAN is typically 20 to 30% too narrow, by our tests."], "values": {"formation_energy_eV_per_atom": -3.429, "energy_above_hull_meV_per_atom": 18, "cohesive_energy_eV_per_atom": 6.49, "band_gap_eV": 2.74, "gap_is_direct": true, "least_direct_gap_eV": 2.74, "density_g_per_cm3": 4.04, "volume_Å3_per_atom": 11.18, "magnetic_order": "none", "dimensions_of_bonding": 3, "is_polar": false, "nearest_neighbours_Å": {"Ti–O": 1.94, "Ca–O": 2.43}, "neighbours": {"Ca": "12 O (4 at 2.43, 4 at 2.68 and 4 at 3.04 Å) [distorted CaO₁₂ cuboctahedron]", "Ti": "6 O (2 at 1.94 and 4 at 1.95 Å) [TiO₆ octahedron]", "O1": "2 Ti at 1.94 Å (180° apart) and 4 Ca at 2.68 Å", "O2": "2 Ti at 1.95 Å (154° apart) and 4 Ca (2 at 2.43 and 2 at 3.04 Å)"}, "shortest_distances_of_other_pairs_Å": {"Ca–Ti": 3.31, "Ca–Ca": 3.79, "Ti–Ti": 3.79}, "lowest_mixture_of_other_formulas": [{"formula": "Ca4Ti3O10", "space_group": "Pbca", "share_of_atoms": 0.567, "formation_energy_eV_per_atom": -3.415, "structure_is_from": "the Materials Project"}, {"formula": "Ca2Ti3O8", "space_group": "C2/m", "share_of_atoms": 0.433, "formation_energy_eV_per_atom": -3.415, "structure_is_from": "the Materials Project"}], "energy_above_that_mixture_meV_per_atom": -14}, "measured": ["Measured on CaTiO3 (Pnma): band gap 3.4 eV (n-type).", "Measured on CaTiO3 (Pnma): band gap 3.49 eV.", "Measured on CaTiO3 (Pnma): density 4.1 g/cm³ (293 K).", "Measured on CaTiO3 (Pnma): density 4.02 g/cm³ (298 K).", "Measured on CaTiO3 (Pnma): formation enthalpy -1660.6 kJ/mol (298 K).", "Measured on CaTiO3 (α): formation enthalpy -1658.5 kJ/mol (298 K).", "Measured on CaTiO3 (perovskite, Pnma): formation enthalpy -1658.5 kJ/mol (298 K).", "Measured on CaTiO3 (orthorhombic perovskite, Pnma): smallest direct gap 3.5 eV (Gamma-Gamma, approximate).", "Measured: volume 11.76 Å³/atom (298 K, diffraction)."], "structure": {"cell": {"a": 5.362, "c": 7.778}, "sites": [["Ca", "4b", 0, 0.5, 0.25], ["Ti", "4c", 0, 0, 0], ["O", "4a", 0, 0, 0.25], ["O", "8h", 0.1914, 0.6914, 0]], "relaxed_in": "r²SCAN", "before_relaxation": {"source": "a calculated one from the Materials Project", "space_group": "I4/mcm", "cell": {"a": 5.371, "c": 7.792}, "sites": [["Ca", "4b", 0, 0.5, 0.25], ["Ti", "4c", 0, 0, 0], ["O", "4a", 0, 0, 0.25], ["O", "8h", 0.1913, 0.6913, 0]]}}, "notes_on_the_results": {"notes": ["Through its 12 O, Ca shares faces with 6 Ca and 8 Ti, and corners with 12 Ca. Through its 6 O, Ti shares faces with 8 Ca, and corners with 6 Ti (Ti–O–Ti 154 to 180°).", "The crystal lies 18 meV per atom above another structure of this formula, a measured one (COD 1567488) in space group Pnma. That structure has a formation energy of −3.447 eV per atom and 11.1 Å³ per atom, and is listed with 20 atoms in its primitive cell. On its own mesh of k-points, that structure's gap is 2.8 eV in r²SCAN.", "No moments survive from a start with parallel spins.", "The band gap is direct, at a point near k = (0.25, 0.25, 0). The conduction bands are as low at Γ, to within 0.01 eV. Here k is in the reciprocal axes of the conventional cell."]}, "run_times": {"relaxation_and_ground_state": ["r²SCAN single point, 2 runs (10 atoms): 6 s (75 k-points, spin-polarised) and 8 s (7×7×7 k-mesh) on 4 vCPUs (AMD EPYC).", "r²SCAN relaxation (10 atoms, 75 k-points, 4 steps): 4 s on 4 vCPUs (AMD EPYC).", "r²SCAN single point with band energies, 2 runs (10 atoms, 75 k-points): 3 s (bands at 21 k-points) and 9 s (bands at 61 k-points) on 4 vCPUs (AMD EPYC).", "Together these used 2.0 vCPU-minutes."]}}